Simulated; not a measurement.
{"formula": "Mg5In", "space_group": "Cmmm", "property": "electric field gradients and quadrupole couplings", "method": {"name": "r²SCAN", "program": "dft", "known_error": "In our tests on 74 crystals, 83 quadrupole couplings of various elements lay typically 10% from the measured ones, and within 25% four times in five, though small ones can be far off."}, "notes": ["The gradients are for atoms at rest. Vzz is the tensor's principal value of largest size. A coupling is the size of eQVzz/h, for the isotope's tabulated quadrupole moment Q (Stone, IAEA, INDC(NDS)-0833, 2021). A site's number counts its element's sites in the structure's order.", "Spin–orbit coupling is left out, which can move the gradients at and beside In. In our tests it moved some heavy elements' by next to nothing, and Bi's in Bi₂Se₃ by over half."], "caution": "Some of these results are doubtful; see the notes after them.", "structure": {"cell": {"a": 4.462, "b": 13.35, "c": 4.513}, "sites": [["Mg", "2a", 0, 0, 0], ["Mg", "4i", 0, 0.3338, 0], ["Mg", "4j", 0, 0.1639, 0.5], ["In", "2c", 0.5, 0, 0.5]], "relaxed_in": "r²SCAN", "starting_structure": "a calculated one from the Alexandria database"}, "values": {"sites": {"Mg1": {"Vzz_1e21_V_per_m2": -0.1, "asymmetry": 0.54, "isotope": "25Mg", "quadrupole_coupling_size_MHz": 0.469, "highest_NQR_line_MHz": 0.134}, "Mg2": {"Vzz_1e21_V_per_m2": -0.09, "asymmetry": 0.38, "isotope": "25Mg", "quadrupole_coupling_size_MHz": 0.413, "highest_NQR_line_MHz": 0.121}, "Mg3": {"Vzz_1e21_V_per_m2": -0.08, "asymmetry": 1.0, "isotope": "25Mg", "quadrupole_coupling_size_MHz": 0.399, "highest_NQR_line_MHz": 0.106}, "In": {"Vzz_1e21_V_per_m2": 2.21, "asymmetry": 0.46, "Vzz_axis": "along b", "isotope": "115In", "quadrupole_coupling_size_MHz": 41.2, "highest_NQR_line_MHz": 6.75}}}, "ground_state": {"method": "r²SCAN", "program": "dft", "energy_above_hull_meV_per_atom": 10, "magnetic_order": "none"}, "notes_on_the_results": {"notes": ["At In, a coarser mesh of k-points changes the gradient by 6%.", "By Löwdin's projections, In's p orbital along the axis of Vzz holds 1.24 electrons, and the two across it 1.24 each on average. These counts move charge from anions to cations, so they compare only between sites with like neighbours, and to about 0.03 electron. In our tests an imbalance of under 0.2 electron followed the gradient poorly.", "At Mg1, Mg2 and Mg3, a coarser mesh of k-points may change the gradient by up to a quarter, or by 0.04 × 10²¹ V/m² where it is small.", "Where the asymmetry is near 1, Vzz's sign and axis say little."]}, "run_times": {"this_property": ["r²SCAN single point with electric field gradients (6 atoms, 2,808 k-points): 11 s on 16 vCPUs (AMD EPYC).", "r²SCAN single point with electric field gradients (6 atoms, 1,344 k-points): 18 s on 4 vCPUs (AMD EPYC).", "r²SCAN single point (6 atoms, 648 k-points): 13 s on 4 vCPUs (AMD EPYC).", "Together these used 5.0 vCPU-minutes."]}}